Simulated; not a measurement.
{"formula": "ThRhSb", "space_group": "F-43m", "property": "second-order optical susceptibility", "method": {"name": "r²SCAN perturbation theory to third order, for the electrons at low frequency with the ions held, on the structure from r²SCAN+rVV10", "program": "The DFT code, with our own scripts for the figures over directions", "known_error": "In our tests on CdTe, ZnGeP₂, GaAs and ZnO, whose gaps in r²SCAN are under 1.5 eV, the largest entries were 1.2, 1.2, 1.35 and 3.2 times those measured with infrared light (ZnO's by Zu et al., arXiv:2304.14532), and a smaller entry was far rougher."}, "notes": ["The response has local fields but no excitons, and keeps r²SCAN's own gap, which is about 0.9 eV on its k-mesh, though a mesh can miss the band edges.", "d is half of χ⁽²⁾, in Voigt's notation with x, y and z along a, b and c. Symmetry, and Kleinman's at low frequency, gives the entries that aren't listed, and all change sign in the inverted crystal.", "A powder's d is Kurtz and Perry's root mean square over orientations, which ignores phase matching. The largest d is a size, without its sign.", "A direction in square brackets is a lattice vector's.", "The tests that give the known error had no compound of Th.", "The values leave out spin–orbit coupling.", "The remaining notes are on the crystal's structure and ground state.", "Without spin–orbit coupling, a narrow gap in r²SCAN+rVV10 of a compound of Sb, Te, Hg or Tl can be too wide as well as too narrow."], "values": {"powder_d_pm_per_V": 92.5, "largest_d_with_pump_and_harmonic_polarised_alike_pm_per_V": 126, "light_polarised_for_that_d": "along [111]", "d_pm_per_V": {"d14": -109}, "refractive_index": 4.24, "miller_ratio_pm_per_V": 0.019}, "structure": {"cell": {"a": 6.679}, "sites": [["Th", "4a", 0, 0, 0], ["Rh", "4c", 0.25, 0.25, 0.25], ["Sb", "4b", 0.5, 0.5, 0.5]], "relaxed_in": "r²SCAN+rVV10", "starting_structure": "a calculated one from the Materials Project"}, "ground_state": {"method": "r²SCAN+rVV10", "program": "dft", "energy_above_hull_meV_per_atom": 0, "magnetic_order": "none"}, "notes_on_the_results": {"notes": ["Miller's ratio is the powder's d over the cube of the mean linear susceptibility. The run bounds its own numerical error at 0.02 pm/V in an entry of d."]}, "run_times": {"this_property": ["r²SCAN DFPT Raman tensors and χ⁽²⁾ with their ground state (3 atoms, 5×5×5 k-mesh, 8×8×8 k-mesh for the density and further k-points of its own for the field's response): 70 s on 16 vCPUs (AMD EPYC)."]}}